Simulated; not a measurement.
{"formula": "NaCe4N5", "space_group": "C2/m", "property": "electric field gradients and quadrupole couplings", "method": {"name": "r²SCAN", "program": "dft", "known_error": "In our tests on 74 crystals, none a known magnet or with a U, 83 quadrupole couplings lay typically 10% from the measured ones, but small ones can be far off, and in four salts with nearly degenerate d orbitals Fe's Mössbauer splittings were mostly 1.6 to 3 times too large."}, "notes": ["The gradients are for atoms at rest. Vzz is the tensor's principal value of largest size. A coupling is the size of eQVzz/h, for the isotope's tabulated quadrupole moment Q (Stone, IAEA, INDC(NDS)-0833, 2021). A site's number counts its element's sites in the structure's order.", "Spin–orbit coupling is left out, which can move the gradients at and beside Ce. In our tests it moved some heavy elements' by next to nothing, and Bi's in Bi₂Se₃ by over half.", "The gradients are those of the magnetic state, whose order, uneven filling of the orbitals or slight distortion can give a site a gradient or an asymmetry that the structure's symmetry forbids. Where it makes a site's atoms differ, the largest is given. An NQR line leaves out the hyperfine field of that order, which would split it.", "The remaining notes are on the crystal's structure and ground state.", "r²SCAN leaves the 4f electron of trivalent Ce at the Fermi level, which can make an insulator a metal. A partly filled 4f shell has several states in r²SCAN, and a calculation can end in one that is up to 0.1 eV per atom above the lowest.", "r²SCAN can give a metal moments that are too large, or that the real one lacks, and can choose the wrong order."], "caution": "The crystal's structure or ground state is in some doubt; see the notes after the results.", "structure": {"cell": {"a": 11.921, "b": 3.612, "c": 8.802, "beta": 121.57}, "sites": [["Na", "2a", 0, 0, 0], ["Ce", "4i", 0.2118, 0, 0.805], ["Ce", "4i", 0.4061, 0, 0.6116], ["N", "2c", 0, 0, 0.5], ["N", "4i", 0.2075, 0, 0.3188], ["N", "4i", 0.3765, 0, 0.1174]], "relaxed_in": "r²SCAN", "starting_structure": "a calculated one from the Alexandria database"}, "values": {"sites": {"Na": {"Vzz_1e21_V_per_m2": -1.09, "asymmetry": 0.76, "Vzz_axis": "towards a neighbouring N", "isotope": "23Na", "quadrupole_coupling_size_MHz": 2.73, "highest_NQR_line_MHz": 1.49}, "Ce1": {"Vzz_1e21_V_per_m2": null}, "Ce2": {"Vzz_1e21_V_per_m2": null}, "N1": {"Vzz_1e21_V_per_m2": -0.27, "asymmetry": 0.29, "isotope": "14N", "quadrupole_coupling_size_MHz": 0.136, "highest_NQR_line_MHz": 0.112}, "N2": {"Vzz_1e21_V_per_m2": 0.72, "asymmetry": 0.26, "isotope": "14N", "quadrupole_coupling_size_MHz": 0.354, "highest_NQR_line_MHz": 0.288}, "N3": {"Vzz_1e21_V_per_m2": 1.2, "asymmetry": 0.54, "isotope": "14N", "quadrupole_coupling_size_MHz": 0.593, "highest_NQR_line_MHz": 0.525}}}, "ground_state": {"method": "r²SCAN", "program": "dft", "energy_above_hull_meV_per_atom": 0, "magnetic_order": "ferromagnetic", "kind_of_order_is_decided_in_this_method": false}, "notes_on_the_results": {"notes": ["In 10²¹ V/m², Vzz comes out as +14.1 (asymmetry 0.00) at Ce1 and −12.8 (asymmetry 0.41) at Ce2. That isn't given as a value, since the f shell may be partly filled, and this calculation can't be relied on for which of its orbitals are filled.", "At N1, N2 and N3, a coarser mesh of k-points may change the gradient by up to a quarter, or by 0.04 × 10²¹ V/m² where it is small.", "The remaining notes are on the crystal's structure and ground state.", "The magnetic order is undecided, since the lowest states are too close to rank with confidence."]}, "run_times": {"this_property": ["r²SCAN single point with electric field gradients, 2 runs (10 atoms, spin-polarised): 2.8 min (2,400 k-points) and 4.1 min (1,152 k-points) on 16 vCPUs."]}}